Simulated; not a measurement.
{"formula": "NaUSn2S6", "space_group": "R3", "property": "refractive index and optical absorption", "method": {"name": "r²SCAN+rVV10 by independent particles, moved to HSE06's gap, without excitons, local fields, phonons or spin–orbit coupling", "program": "dft", "known_error": "We have no test on magnets, and in our tests on 54 other crystals with direct gaps over 1.2 eV, it missed the refractive index measured below the gap by 3% on average."}, "notes": ["In a magnet one shift for all transitions is crude, and those within an ion's own shell, which colour many such crystals, are missing. With uranium, spin–orbit coupling could lower the edge by anything from almost nothing to about 1.2 eV, and no value from this spectrum is corrected for that. If p, d or f levels of uranium form a band edge, spin–orbit coupling mixes them, which can brighten a weak or forbidden transition, though not one that parity forbids. r²SCAN+rVV10 misplaces the f levels of uranium, so the transitions from or to them are unreliable.", "Spin–orbit coupling, which is left out, splits a partly filled f shell, and may change the gap and this spectrum markedly.", "The onsets share the error of HSE06's gap. We have no test on such magnets, and in our tests on four magnetic dioxides of actinides HSE06 missed the measured gap by 0.3 eV on average.", "Coordinates of k are in the reciprocal axes of the conventional cell.", "The remaining notes are on the crystal's structure and ground state.", "A partly filled 5f shell has several states in r²SCAN, and a calculation can end in one that is up to 0.1 eV per atom above the lowest, with another gap and another ranking of the magnetic orders.", "The ground state's moments on uranium are the spins alone, without the orbital moments that spin–orbit coupling brings. The real moments on uranium, and their order, may be quite different, or they may vanish.", "r²SCAN puts the filled 5f levels of uranium too high and the empty ones too low, so the real gap may be much wider than r²SCAN's.", "r²SCAN+rVV10 can choose the wrong magnetic order, or give one to a crystal that really has none."], "caution": "Some of these results are doubtful; see the notes after them.", "values": {"refractive_index_at_long_wavelengths": 3.09, "electronic_permittivity": 9.57, "refractive_index_at_589_nm": 3.11, "refractive_index_at_589_nm_by_polarisation": {"across c": 3.14, "along c": 3.06}, "birefringence_at_long_wavelengths": 0.11, "birefringence_at_589_nm": 0.088, "abbe_number": null, "onset_of_direct_absorption_at_1_per_μm_eV": 1.13, "onset_above_band_gap_eV": 0.21, "onset_of_direct_absorption_at_10_per_μm_eV": 1.18, "direct_absorption_at_589_nm_per_μm": 12, "efficiency_of_an_ideal_solar_cell_0.5_μm_thick_by_direct_absorption_percent": 25.0}, "structure": {"cell": {"a": 6.668, "c": 19.377}, "sites": [["Na", "3a", 0, 0, 0], ["U", "3a", 0, 0, 0.4832], ["Sn", "3a", 0, 0, 0.2853], ["Sn", "3a", 0, 0, 0.8043], ["S", "9b", 0.0039, 0.6353, 0.0682], ["S", "9b", 0.0388, 0.3498, 0.5579]], "relaxed_in": "r²SCAN+rVV10", "starting_structure": "a calculated one from the Alexandria database"}, "ground_state": {"method": "r²SCAN+rVV10", "program": "dft", "energy_above_hull_meV_per_atom": 121, "magnetic_order": "ferromagnetic", "kind_of_order_is_decided_in_this_method": false}, "notes_on_the_results": {"notes": ["Every transition is moved up by 0.35 eV, which makes the least direct gap 1.13 eV, as in HSE06. The band gap in HSE06 is 0.92 eV, and without a phonon or the flip of a spin nothing is absorbed between the two.", "The transition across r²SCAN+rVV10's least direct gap, at the zone-boundary point k = (0, 0.5, 1), is weak: its Kane energy 2|p|²/m is 0.03 eV, as a mean over polarisations. The first transition at that point whose mean Kane energy is 1 eV or more lies 2.51 eV higher. But absorption is strong just above that gap, so the transition across the least direct gap doesn't describe the edge.", "The polarisations' onsets lie close together: their spread, from where one reaches 1 per μm to where all do, is 0.01 eV.", "Up to 8 eV, the mean ε₂, smoothed by 0.1 eV, has peaks of 5.9 at 1.3 eV, 9.5 at 3.7 eV and 8.4 at 5.5 eV.", "Light of 589 nm lies above the direct gap, so the index there is the real part of a complex one, which we haven't tested and which can change fast with the wavelength. The mean index rises by 0.2916 from 656 to 486 nm, for an Abbe number of 7.2, which doesn't count, since the crystal absorbs at or near those wavelengths.", "Sunlight (AM1.5G) offers 52.1 mA/cm² above the band gap of 0.92 eV, of which a film 500 nm thick on a mirror, with no reflection at its front, absorbs 43.5 by direct transitions. With only the radiative loss of a perfect absorber with that gap, a film's efficiency would be 25.0%.", "The remaining notes are on the crystal's structure and ground state.", "The magnetic order is undecided, since the lowest states are too close to rank with confidence.", "The gap depends on the order: in r²SCAN+rVV10 and on the same k-points, another state, with opposed spins and no net moment, has a gap that is 0.08 eV wider."]}, "run_times": {"this_property": ["HSE06 single point with band energies, 2 runs (10 atoms, 3×3×3 k-mesh, bands at 4 k-points, spin-polarised): 2.3 to 3.1 min each on 16 vCPUs.", "PBEsol+U single point, 2 runs (10 atoms, 16 k-points, spin-polarised): 9 to 80 s each on 4 vCPUs (Intel Xeon).", "PBEsol+U search for the lowest filling of the orbitals (10 atoms, 16 k-points, spin-polarised, light settings): 84 s on 4 vCPUs (Intel Xeon).", "r²SCAN+rVV10 single point with independent-particle optics, 2 runs (10 atoms, 200 k-points, spin-polarised): 97 s (1 k-point for the optics, 28 empty bands) and 5.2 min (58 empty bands, k·p interpolation between the k-points) on 16 vCPUs (Intel Xeon).", "Together these used 3.5 vCPU-hours."]}}